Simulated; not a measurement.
{"formula": "Cs2HfF6", "space_group": "P-3m1", "property": "the optical frequencies, with the atoms that move in each", "method": {"name": "lattice dynamics at Γ, starting from the crystal as relaxed in rev-vdW-DF2", "program": "VASP 6.6.1", "run_in": "rev-vdW-DF2", "as_run": ["VASP calculated the vibrations at Γ from displacements in rev-vdW-DF2, for the relaxed crystal."], "in_general": "The harmonic frequencies at the zone centre of the primitive cell are calculated in the ground state's own method and magnetic order, for a metal or an insulator. They leave out the longitudinal shift, anharmonicity and the rest of the zone, so they can't show that a crystal is stable. Against 15 or more crystals' measurements, r²SCAN's and HSE06's highest frequency was typically 2 or 3% off, more if soft. Our DFT code gives the force constants, or VASP the forces on displaced atoms, from which our own scripts take them. The scripts impose the crystal's symmetry and the acoustic sum rule, and find the modes."}, "notes": ["VASP calculated the vibrations at Γ from displacements in rev-vdW-DF2, for the relaxed crystal."], "structure": {"cell": {"a": 6.376, "c": 4.982}, "sites": [["Cs", "2d", "1/3", "2/3", 0.3014], ["Hf", "1a", 0, 0, 0], ["F", "6i", 0.1523, 0.8477, 0.7768]], "relaxed_in": "rev-vdW-DF2", "starting_structure": "a measured one from the Crystallography Open Database"}, "values": {"lowest_optical_vibration_at_Γ_in_cm⁻¹": 58, "highest_vibration_at_Γ_without_the_longitudinal_shift_in_cm⁻¹": 574}, "notes_on_the_results": {"notes": ["Optical vibrations at Γ in cm⁻¹, each with the element that has the largest share of its kinetic energy: 58 (100% Cs), 67 (52% Cs), 67 (×2, 66% Cs), 72 (100% F), 79 (×2, 66% F), 80 (×2, 52% Cs), 138 (×2, 100% F), 154 (100% F), 161 (76% F), 196 (×2, 73% F), 231 (×2, 100% F), 242 (100% F), 460 (86% F), 466 (×2, 84% F), 470 (×2, 100% F), 574 (100% F). In a polar crystal these are the transverse frequencies.", "Each element's frequency in cm⁻¹, if one of its atoms moved in every primitive cell, all in step, with the other atoms held, as a root mean square over sites and directions: Cs 62, Hf 209 and F 302. The root mean square of all the frequencies at Γ, with the three acoustic ones as zero, is 258 cm⁻¹."]}, "run_times": {"this_calculation": ["VASP, rev-vdW-DF2 forces in one displaced cell for Γ phonons, 7 runs (9 atoms, 60 k-points): 63 s to 3.4 min each on 16 vCPUs, summing to 16 min."]}}